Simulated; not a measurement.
{"step": "cyclo[CCCHCHCH]* → CCHCHCHC*", "face": "C49-TiSi₂(021)", "about": "Part of a network of reactions for the thermal atomic layer deposition of TiSi2 on itself. The slab was cut from the crystal at rev-vdW-DF2's lattice (a = 3.537, b = 13.585, c = 3.572 Å), and is 8.6 Å thick, with its lowest 56% of atoms held and Si outermost. In rev-vdW-DF2 it had the lowest surface energy, by only 0.1%, of 34 endings of 9 low-index faces that aren't polar, each in its smallest cell, at chemical potentials midway between those of the film's equilibria with its two neighbouring solids. In rev-vdW-DF2's tests of this slab with Cl, CO and an adatom, a finer k-mesh than the energies' moved an energy of adsorption by up to 0.010 eV (0.7%), a wider cell (where the site was the same) by 0.01 eV (0.8%), and more held layers by 0.04 eV (3.3%), where the percentages are of those energies' mean size. By rev-vdW-DF2's static energies this ending would take up more Si even at the film's Si-poor limit, so a lone fragment here binds to a face that would probably be partly covered. The solid TiSi2 of a cycle's reactions is the usual form, against which this one's static energy is -0.015 eV an atom in rev-vdW-DF2. The film is taken to be this form of the crystal, though it may grow in another, or be amorphous.", "method": "Plane-wave PAW DFT in our DFT code. rev-vdW-DF2 made the structures and vibrations, from starts that learned potentials proposed, and r²SCAN+rVV10, optB88-vdW and RPBE are single points on those structures. optB88-vdW is close kin to rev-vdW-DF2, so their agreement shows little, and RPBE has no dispersion, so it binds large fragments too weakly. A star marks what is adsorbed. Each fragment is alone in its cell on a clean face, where a film that grows is crowded and rough. Energies are electronic, with no zero-point energy unless they say so. The slab is Ti30Si60, with its lowest 50 atoms held, in a cell of 1.36 nm² by 25 Å, with a dipole correction. Its k-mesh is 2×2 shifted for structures and 3×3 for energies, which are extrapolated from a Gaussian smearing of 0.2 eV. Each energy had a search for lower electronic states. rev-vdW-DF2's also tested for a magnet, and the other methods have spin only where it found one. Wavenumbers are with the slab held still, so by the reduced mass the stretch of a bond to one of its atoms is too low, by up to about half where that atom is much the lighter. Reactants and products are each at their lowest found, and apart, from runs that aren't among those timed here. Atoms count as bonded within 1.22 times the sum of their covalent radii plus 0.1 Å, and hollows of different stacking aren't told apart.", "search": "The learned potential PET-MAD began 18 scans and 40 guesses with the bonds half made, and refined the lowest, which it also tried at 24 other places. Another learned potential climbed from 32 copies of the lowest tops. DFT tried 4 of the lowest paths, and a lower one may exist. Moves between sites and conformers are taken to be faster than the step. One calculator jumped between all these structures, which is the likely cause of any warning on its trajectory's energy.", "known_errors": ["Against 15 barriers of small molecules on Ru, Rh, Ir and NiAl, derived from measurements (three are those of functionals that match molecular beams, one of them RPBE), the mean absolute error was 0.41 eV (46% of the mean size) in rev-vdW-DF2, 0.50 (55%) in r²SCAN+rVV10, 0.35 (39%) in optB88-vdW and 0.16 (18%) in RPBE. On average rev-vdW-DF2 put the 7 from the gas 0.56 eV (77%) too low, the 5 splittings on the surface 0.29 eV (31%) too low and the 3 recombinations 0.28 eV (22%) too high. In rev-vdW-DF2, 29 differences between them of over 0.2 eV (0.87 on average) were 58% off, and 86% had the right sign. So rev-vdW-DF2 missed our pass mark (0.2 eV and 25%, with differences under 50% off and 85% right in sign). RPBE met it. Trends between faces are barely tested. No measured case had a halogen, a precursor or a large ligand, or was on Mo or a silicide.", "A random 162 steps were searched again on PET-MAD alone, about three times as hard and from another seed. In rev-vdW-DF2 its top was over 0.1 eV lower (about 14% of a typical barrier) in 24, and that much higher in 11. Only 10 of the lower ones were converged saddles that lead to the products, and those were at most 0.5 eV lower.", "As a test of the program alone, VASP made r²SCAN+rVV10 single points on the same structures for 1099 steps of smaller fragments without spin. Its barriers differed from our DFT code's by a mean 0.004 eV (0.6% of their mean size), and by at most 0.03."], "outcome": "The top is a saddle that was converged on DFT's forces, with a negative curvature along its mode. DFT relaxations from its two sides gave the structures before and after it. Those could stop at 0.05 eV/Å, so either may be a shelf and no true minimum.", "top_above_the_reactants_eV": {"rev-vdW-DF2": 1.5, "r²SCAN+rVV10": 1.6, "optB88-vdW": 1.4, "RPBE": 1.25, "range": "0.35 eV, 24% of their mean size (0.20 eV without RPBE)"}, "reaction_energy_eV": {"rev-vdW-DF2": 0.38, "r²SCAN+rVV10": 0.32, "optB88-vdW": 0.31, "RPBE": 0.23, "range": "0.15 eV, 48% of their mean size (0.07 eV without RPBE)", "signs": "agree"}, "rates": {"about": "By transition-state theory, at kT/h over the highest in free energy of the top and the two sides, with no tunnelling, diffusion or count of equivalent paths. Where two fragments meet, a constant is per site, and is to be multiplied by both coverages. The adsorbate's atoms vibrate harmonically on a rigid slab, with imaginary modes and those under 50 cm⁻¹ raised to that, which understates the entropy of what is loosely bound.", "°C": [200, 300, 400], "forward": {"rev-vdW-DF2_zero_point_change_to_the_top_eV": -0.05, "rev-vdW-DF2_prefactor_over_the_top_at_300_°C_per_s": "6.6e+13", "log10_rate_constant_per_s": {"rev-vdW-DF2": [-1.7, 1.1, 3.0], "r²SCAN+rVV10": [-2.7, 0.2, 2.3], "optB88-vdW": [-0.6, 2.0, 3.8], "RPBE": [1.0, 3.3, 4.9], "range": [3.7, 3.1, 2.6], "range_without_RPBE": [2.1, 1.8, 1.5]}}, "backward": {"rev-vdW-DF2_zero_point_change_to_the_top_eV": 0.01, "rev-vdW-DF2_prefactor_over_the_top_at_300_°C_per_s": "1.5e+13", "log10_rate_constant_per_s": {"rev-vdW-DF2": [1.1, 3.3, 4.7], "r²SCAN+rVV10": [-0.6, 1.8, 3.5], "optB88-vdW": [1.4, 3.5, 5.0], "RPBE": [2.2, 4.1, 5.5], "range": [2.8, 2.3, 2.0], "range_without_RPBE": [2.0, 1.7, 1.5]}}}, "in_rev-vdW-DF2": {"apart": {"cyclo[CCCHCHCH]*": "C to 1 Si and 1 Ti (×2); C to 1 Ti (×2); C to 1 Si", "CCHCHCHC*": "C to 2 Si and 2 Ti (×2); C to 1 Si"}, "along_the_path": {"before": {"eV_against_the_top_on_the_structures_mesh": -0.29, "parting_C1–C2_Å": 1.53, "bonded": "C to 1 Si and 1 Ti; C to 2 Si and 1 Ti"}, "top": {"eV_against_the_top_on_the_structures_mesh": 0.0, "parting_C1–C2_Å": 1.97, "bonded": "C to 1 Si and 1 Ti; C to 2 Si and 1 Ti"}, "after": {"eV_against_the_top_on_the_structures_mesh": -0.96, "parting_C1–C2_Å": 2.92, "bonded": "C to 1 Si and 1 Ti; C to 2 Si and 2 Ti"}}, "at_the_top": {"bonds_to_the_slab_Å": {"C1–Si(s)": [1.89], "C1–Ti(s)": [2.2], "C2–Ti(s)": [2.0], "C2–Si(s)": [2.07, 2.07]}, "own_bonds_Å": {"C2–C3": 1.44, "C3–H4": 1.09, "C3–C5": 1.37, "C5–H6": 1.09, "C1–C7": 1.37, "C5–C7": 1.42, "C7–H8": 1.09}, "bader_charge_e": -1.85, "bader_charges_e": {"C1": -0.91, "C2": -1.09, "C3": -0.03, "H4": 0.07, "C5": -0.0, "H6": 0.05, "C7": 0.02, "H8": 0.05}, "work_function_eV": {"clean": 4.95, "with_it": 4.34}, "d_band_centre_of_the_bonded_atoms_when_clean_eV": 1.01, "largest_move_of_a_slab_atom_Å": 0.14, "wavenumbers_cm-1": "367i 53 184 209 272 306 354 473 533 694 722 820 852 918 1056 1087 1150 1237 1347 1399 1502 3063 3105 3121", "structure_Å": "C1 0.00 0.00 0.82; C2 1.29 1.49 0.74; C3 1.46 1.68 2.16; H4 2.13 2.45 2.55; C5 0.72 0.83 2.94; H6 0.73 0.85 4.03; C7 -0.07 -0.08 2.18; H8 -0.71 -0.81 2.68; Ti(s) 0.74 0.85 -1.08; Si(s) -0.95 -1.09 -0.40; Si(s) 3.16 0.91 0.06; Si(s) 0.46 3.26 0.06"}}, "run_times": ["a search for a fragment's poses with the learned potential PET-MAD (98 atoms): 932 s on 16 vCPUs (Intel Xeon).", "a search for a step's saddles with the learned potential PET-MAD (98 atoms): 3,007 s on 16 vCPUs (Intel Xeon).", "rev-vdW-DF2 search for a saddle and its ends in our DFT code, with the learned potential PET-MAD choosing the steps, 2 runs (98 atoms): 749 to 1,222 s each on 16 vCPUs (AMD EPYC, Intel Xeon).", "rev-vdW-DF2 relaxation of a slab in our DFT code (90 atoms): 52 s on 16 vCPUs (Intel Xeon).", "rev-vdW-DF2 single point on a slab in our DFT code, with a search for lower electronic states, 3 runs (90 to 98 atoms): 31 to 880 s each on 16 vCPUs (AMD EPYC, Intel Xeon).", "r²SCAN+rVV10 single point on a slab in our DFT code, with a search for lower electronic states, 2 runs (90 to 98 atoms): 119 to 146 s each on 16 vCPUs (AMD EPYC).", "optB88-vdW single point on a slab in our DFT code, with a search for lower electronic states, 2 runs (90 to 98 atoms): 33 to 61 s each on 16 vCPUs (AMD EPYC).", "RPBE single point on a slab in our DFT code, with a search for lower electronic states, 2 runs (90 to 98 atoms): 44 to 51 s each on 16 vCPUs (AMD EPYC, Intel Xeon).", "searches for saddles and their ends with a learned potential, and not DFT (98 atoms): 8 s on one shared H100.", "rev-vdW-DF2 force constants of an adsorbate by finite differences in our DFT code, 2 runs (98 atoms): 461 to 656 s each on 16 vCPUs (Intel Xeon)."]}